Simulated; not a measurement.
{"formula": "Al2SnOBr6", "space_group": "P2_1/c", "property": "Mössbauer parameters", "of": {"nucleus": "119Sn"}, "method": {"name": "r²SCAN+rVV10", "program": "dft", "known_error": "In our tests its isomer shifts missed 27 measured ones by 0.12 mm/s on average, and its splittings were typically a quarter off, and too large for tin(II)."}, "notes": ["The parameters are for atoms at rest. Velocities are for the γ ray of 23.87 keV. The splitting has the sign of eQVzz, for the excited level's tabulated quadrupole moment Q of −132 mb (Stone, IAEA, INDC(NDS)-0833, 2021).", "The isomer shift is against CaSnO₃ or SnO₂, from the density at the nucleus by a straight line that is fitted to the measured shifts of 27 sites. How well it ranks similar crystals hasn't been tested.", "Spin–orbit coupling is left out, which can move the gradients at and beside Sn. In our tests it moved some heavy elements' by next to nothing, and Bi's in Bi₂Se₃ by over half.", "The remaining notes are on the crystal's structure and ground state.", "The gap of a halide in r²SCAN+rVV10 is typically 25 to 35% too narrow, by our tests.", "With spin–orbit coupling a gap in r²SCAN+rVV10 is usually too narrow, so it needn't be nearer the real one than the gap without."], "caution": "The crystal's structure or ground state is in some doubt; see the notes after the results.", "values": {"sites": {"Sn": {"isomer_shift_mm_per_s": 3.95, "quadrupole_splitting_mm_per_s": 0.88, "Vzz_1e21_V_per_m2": -10.1, "asymmetry": 0.55, "Vzz_axis": "at 42° to its shortest bond (to Br)"}}}, "structure": {"cell": {"a": 9.685, "b": 12.729, "c": 13.021, "beta": 131.79}, "sites": [["Al", "4e", 0.0486, 0.0106, 0.4265], ["Al", "4e", 0.3548, 0.6068, 0.2234], ["Sn", "4e", 0.2265, 0.5244, 0.7077], ["O", "4e", 0.138, 0.5529, 0.0838], ["Br", "4e", 0.0132, 0.1421, 0.0343], ["Br", "4e", 0.0653, 0.0955, 0.757], ["Br", "4e", 0.2538, 0.1297, 0.4665], ["Br", "4e", 0.297, 0.7201, 0.3258], ["Br", "4e", 0.4434, 0.5267, 0.6241], ["Br", "4e", 0.4859, 0.6753, 0.1435]], "relaxed_in": "r²SCAN+rVV10", "starting_structure": "a guess, made by putting other elements into another crystal's structure, and relaxing or resizing it with learned potentials"}, "ground_state": {"method": "r²SCAN+rVV10", "program": "dft", "energy_above_hull_meV_per_atom": 1, "magnetic_order": "none"}, "notes_on_the_results": {"notes": ["By Löwdin's projections, Sn's valence shell holds 1.94 s and 1.42 p electrons, of which the p orbital along the axis of Vzz holds 0.54 electrons, and the two across it 0.44 each on average. These counts move charge from anions to cations, so they compare only between sites with like neighbours, and to about 0.03 electron. In our tests an imbalance of under 0.2 electron followed the gradient poorly. In a few test crystals an s electron was worth about +3.6 mm/s of shift, and a p electron −0.4.", "The remaining notes are on the crystal's structure and ground state.", "The ground state's band edges weren't searched for again with spin–orbit coupling, so its gap with that may be too wide."]}, "run_times": {"this_property": ["r²SCAN+rVV10 single point with electric field gradients (40 atoms, 36 k-points): 29 s on 16 vCPUs (Intel Xeon).", "r²SCAN+rVV10 single point (40 atoms, 36 k-points): 37 s on 16 vCPUs (Intel Xeon).", "Together these used 18 vCPU-minutes."]}}